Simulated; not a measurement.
{"formula": "Cu2ZnSnS4", "space_group": "I-42m", "property": "Seebeck coefficient against doping and temperature", "of": {"carriers": "holes"}, "method": {"name": "Boltzmann equation at a constant relaxation time, on HSE06's bands with spin–orbit coupling, as our own script fitted them to its levels and r²SCAN's", "program": "The DFT code and BoltzTraP2 26.3.1", "known_error": "In our tests on 16 doped crystals with gaps under 1 eV in r²SCAN, it missed 66 measured coefficients by 20 μV/K in the median, and nine in ten by under 70."}, "notes": ["BoltzTraP2 interpolated the bands from 225 k-points that symmetry leaves distinct, and misses further points near the edges by about 2 meV.", "Each mass is that of one parabolic band with as many holes and the same conductivity or Seebeck coefficient.", "The values without an axis are for grains of all orientations side by side.", "While one sign of carrier conducts, the coefficient depends on how the relaxation time changes with energy, and not on its length. The second set of values has scattering in proportion to the density of states, which in doped crystals missed measurements by more, nearly always falling short, and sometimes had the wrong sign.", "Doping only moves the Fermi level in the static crystal's bands, which is crude at 10²¹ per cm³. Phonon drag and polarons are left out, and whether the crystal can be so doped or so heated isn't calculated.", "The remaining notes are on the crystal's structure and ground state.", "The ground state's two gaps alone don't show whether spin–orbit coupling has inverted the bands.", "r²SCAN puts Cu's and Ag's filled d levels too high, so such a compound's gap is typically 0.6 to 1.1 eV too narrow, and can close."], "caution": "Some of these results are doubtful; see the notes after them.", "structure": {"cell": {"a": 5.404, "c": 10.855}, "sites": [["Cu", "4d", 0, 0.5, 0.25], ["Zn", "2a", 0, 0, 0], ["Sn", "2b", 0, 0, 0.5], ["S", "8i", 0.2424, 0.2424, 0.1328]], "relaxed_in": "r²SCAN", "starting_structure": "a calculated one from the Materials Project"}, "values": {"net_doping_per_cm3": [1e+18, 1e+19, 1e+20, 1e+21], "seebeck_coefficient_microvolt_per_K": {"300 K": [556, 361, 184, 64], "600 K": [669, 472, 280, 117], "900 K": [723, 533, 337, 159]}, "seebeck_coefficient_with_scattering_by_density_of_states_microvolt_per_K": {"300 K": [464, 272, 115, 36], "600 K": [588, 391, 206, 70], "900 K": [470, 454, 264, 100]}, "seebeck_coefficient_by_axis_microvolt_per_K": {"a": {"300 K": [553, 357, 180, 65], "600 K": [667, 469, 278, 119], "900 K": [724, 533, 338, 163]}, "c": {"300 K": [565, 370, 194, 62], "600 K": [675, 477, 284, 114], "900 K": [721, 531, 334, 151]}}, "conductivity_over_relaxation_time_1e18_per_ohm_m_s": {"300 K": [0.037, 0.37, 3.6, 33], "600 K": [0.035, 0.35, 3.4, 32], "900 K": [0.033, 0.33, 3.2, 30]}, "conductivity_over_relaxation_time_by_axis_1e18_per_ohm_m_s": {"a": {"300 K": [0.039, 0.39, 3.8, 33], "600 K": [0.036, 0.36, 3.5, 32], "900 K": [0.034, 0.33, 3.3, 31]}, "c": {"300 K": [0.033, 0.33, 3.3, 33], "600 K": [0.033, 0.33, 3.3, 32], "900 K": [0.031, 0.31, 3.1, 29]}}, "undoped_seebeck_coefficient_microvolt_per_K": {"600 K": -559, "900 K": -335}, "undoped_seebeck_coefficient_with_scattering_by_density_of_states_microvolt_per_K": {"600 K": -958, "900 K": -631}, "undoped_seebeck_coefficient_by_axis_microvolt_per_K": {"a": {"600 K": -556, "900 K": -338}, "c": {"600 K": -565, "900 K": -328}}, "undoped_conductivity_over_relaxation_time_1e18_per_ohm_m_s": {"600 K": 6.4e-05, "900 K": 0.0052}, "undoped_conductivity_over_relaxation_time_by_axis_1e18_per_ohm_m_s": {"a": {"600 K": 6.5e-05, "900 K": 0.0053}, "c": {"600 K": 6.2e-05, "900 K": 0.005}}, "undoped_carriers_of_each_sign_per_cm3": {"600 K": 390000000000000.0, "900 K": 3.6e+16}, "fermi_level_below_the_valence_band_top_eV": {"300 K": [-0.09, -0.03, 0.04, 0.19], "600 K": [-0.25, -0.13, -0.01, 0.18], "900 K": [-0.44, -0.26, -0.08, 0.15]}, "conductivity_mass_in_electron_masses": {"300 K": [0.76, 0.76, 0.78, 0.85], "600 K": [0.81, 0.81, 0.82, 0.88], "900 K": [0.86, 0.86, 0.87, 0.92]}, "seebeck_mass_in_electron_masses": {"300 K": [1.6, 1.6, 1.8, 2.2], "600 K": [2.0, 2.0, 2.0, 2.2], "900 K": [2.1, 2.1, 2.1, 2.2]}, "highest_power_factor_over_relaxation_time_1e10_W_per_m_K2_s": {"300 K": 15, "600 K": 44, "900 K": 77}, "doping_at_that_power_factor_per_cm3": {"300 K": 4e+20, "600 K": 8e+20, "900 K": 1e+21}, "seebeck_coefficient_at_that_power_factor_microvolt_per_K": {"300 K": 99, "600 K": 129, "900 K": 159}, "with_a_coefficient_of_at_least_100_microvolt_per_K": {"highest_power_factor_over_relaxation_time_1e10_W_per_m_K2_s": {"300 K": 15}, "doping_at_that_power_factor_per_cm3": {"300 K": 4e+20}, "seebeck_coefficient_at_that_power_factor_microvolt_per_K": {"300 K": 101}}, "gap_of_these_bands_eV": 1.16}, "ground_state": {"method": "r²SCAN", "program": "dft", "energy_above_hull_meV_per_atom": 5, "magnetic_order": "none"}, "notes_on_the_results": {"notes": ["The bands are r²SCAN's, corrected by a fit to HSE06's own levels at 47 k-points. Near the edges the fit misses a point that is left out of it by about 3 meV, on average.", "The bands have a gap of 1.16 eV, against a gap of 0.32 eV in r²SCAN with spin–orbit coupling.", "Within 0.3 eV of their top, the valence bands have maxima at Γ (one valley), at Γ (one valley, 0.02 eV lower) and at Γ (one valley, 0.11 eV lower).", "At 900 K and light doping, the undoped crystal's own electrons and holes shrink the second set's values, which then hang on the gap.", "The undoped values hang on the gap, and the coefficient above all on the assumption that electrons and holes have the same relaxation time. At 600 and 900 K they hold only for a perfect crystal, since a real one's defects can outnumber so few carriers. At 600 K the coefficient can be tens of μV/K off, since the sums count no state over 18 kT from the Fermi level. At 300 K the gap is too wide for the sums to give them.", "The highest power factor is sought among the dopings of 10¹⁷ to 10²¹ per cm³ that give the coefficient the carriers' own sign, and leave the Fermi level within 0.5 eV of the gap. At 900 K it is still rising at one of those limits. At 300 K its coefficient is under 100 μV/K in size, so the carriers' own conduction of heat would leave a poor thermoelectric."]}, "run_times": {"this_property": ["r²SCAN+SOC single point with band energies, 5 runs (8 atoms, 147 k-points): from 9 s (bands at 12 k-points) to 20 s (bands at 103 k-points) on 16 vCPUs (AMD EPYC), summing to 76 s.", "r²SCAN+SOC single point with band energies, 2 runs (8 atoms, 147 k-points): 28 s (bands at 5 k-points) and 30 s (bands at 6 k-points) on 4 vCPUs (Intel Xeon).", "Gaussian-process model of a hybrid's correction to the bands, 3 runs: 1 s each on 4 vCPUs (AMD EPYC), summing to 3 s.", "HSE06+SOC single point with band energies, 2 runs (8 atoms, 3×3×3 k-mesh, light settings): 1.9 min (bands at 18 k-points) and 2.2 min (bands at 23 k-points) on 16 vCPUs (AMD EPYC).", "BoltzTraP2, band interpolation and Boltzmann transport (8 atoms, 8 bands, 225 irreducible k-points): 8 s on 4 vCPUs (AMD EPYC).", "BoltzTraP2, band interpolation and search for valleys (8 atoms, 8 bands, 225 irreducible k-points): 10 s on 4 vCPUs (AMD EPYC).", "Together these used 91 vCPU-minutes."]}}